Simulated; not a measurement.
{"formula": "NaBr", "space_group": "Fm-3m", "property": "the optical frequencies, with the atoms that move in each", "method": {"name": "lattice dynamics at Γ, starting from the crystal as relaxed in rVV10", "program": "VASP 6.6.1", "run_in": "rVV10", "as_run": ["VASP calculated the vibrations at Γ from displacements in rVV10, for the relaxed crystal."], "in_general": "The harmonic frequencies at the zone centre of the primitive cell are calculated in the ground state's own method and magnetic order, for a metal or an insulator. They leave out the longitudinal shift, anharmonicity and the rest of the zone, so they can't show that a crystal is stable. Against 15 or more crystals' measurements, r²SCAN's and HSE06's highest frequency was typically 2 or 3% off, more if soft. Our DFT code gives the force constants, or VASP the forces on displaced atoms, from which our own scripts take them. The scripts impose the crystal's symmetry and the acoustic sum rule, and find the modes."}, "notes": ["VASP calculated the vibrations at Γ from displacements in rVV10, for the relaxed crystal."], "values": {"lowest_optical_vibration_at_Γ_in_cm⁻¹": 141, "highest_vibration_at_Γ_without_the_longitudinal_shift_in_cm⁻¹": 141}, "structure": {"cell": {"a": 5.947}, "sites": [["Na", "4a", 0, 0, 0], ["Br", "4b", 0.5, 0.5, 0.5]], "relaxed_in": "rVV10", "starting_structure": "a measured one from the Crystallography Open Database"}, "notes_on_the_results": {"notes": ["Optical vibrations at Γ in cm⁻¹: 141 (×3). Its kinetic energy is 78% Na and 22% Br. In a polar crystal these are the transverse frequencies.", "Each element's frequency in cm⁻¹, if one of its atoms moved in every primitive cell, all in step, with the other atoms held, as a root mean square over sites and directions: Na 125 and Br 67. The root mean square of all the frequencies at Γ, with the three acoustic ones as zero, is 100 cm⁻¹."]}, "run_times": {"this_calculation": ["VASP, rVV10 forces in one displaced cell for Γ phonons, 2 runs (2 atoms, 6×6×6 k-mesh): 17 s each on 16 vCPUs (AMD EPYC)."]}}